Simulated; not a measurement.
{"step": "CO2* → CO* + O*", "face": "Ir(100)", "about": "Part of a network of reactions for the thermal atomic layer deposition of Ir on itself. The slab was cut from the crystal at rev-vdW-DF2's lattice (a = 3.859 Å), and is 7.7 Å thick, with its lowest 60% of atoms held. In rev-vdW-DF2 its surface energy is 22% above that of the lowest face that was tried, (111). In rev-vdW-DF2's tests of this slab with Cl, CO and an adatom, a finer k-mesh than the energies' moved an energy of adsorption by up to 0.009 eV (0.5%), a wider cell (where the site was the same) by 0.02 eV (0.9%), and more held layers by 0.06 eV (3.3%), where the percentages are of those energies' mean size. This face is as it was cut. A real clean Ir(100) takes on a denser, nearly hexagonal top layer, which many adsorbates undo, and which wasn't calculated.", "method": "Plane-wave PAW DFT in our DFT code. rev-vdW-DF2 made the structures and vibrations, from starts that learned potentials proposed, and r²SCAN+rVV10, optB88-vdW and RPBE are single points on those structures. optB88-vdW is close kin to rev-vdW-DF2, so their agreement shows little, and RPBE has no dispersion, so it binds large fragments too weakly. A star marks what is adsorbed. Each fragment is alone in its cell on a clean face, where a film that grows is crowded and rough. Energies are electronic, with no zero-point energy unless they say so. The slab is Ir80, with its lowest 48 atoms held, in a cell of 1.19 nm² by 22.5 Å, with a dipole correction. Its k-mesh is 2×2 shifted for structures and 3×3 shifted for energies, which are extrapolated from a Gaussian smearing of 0.2 eV. Each energy had a search for lower electronic states. rev-vdW-DF2's also tested for a magnet, and the other methods have spin only where it found one. Wavenumbers are with the slab held still, so by the reduced mass the stretch of a bond to one of its atoms is too low, by up to about half where that atom is much the lighter. Reactants and products are each at their lowest found, and apart, from runs that aren't among those timed here. Free molecules and solids were relaxed in rev-vdW-DF2 too, in cells and meshes of their own, and each method has one cutoff for them and the slab. Atoms count as bonded within 1.22 times the sum of their covalent radii plus 0.1 Å, and hollows of different stacking aren't told apart.", "search": "The learned potential PET-MAD began 18 scans and 40 guesses with the bonds half made, and refined the lowest, which it also tried at 24 other places. Another learned potential climbed from 32 copies of the lowest tops. DFT tried 2 of the lowest paths, and a lower one may exist. Moves between sites and conformers are taken to be faster than the step. One calculator jumped between all these structures, which is the likely cause of any warning on its trajectory's energy.", "known_errors": ["Against 15 barriers of small molecules on Ru, Rh, Ir and NiAl, derived from measurements (three are those of functionals that match molecular beams, one of them RPBE), the mean absolute error was 0.41 eV (46% of the mean size) in rev-vdW-DF2, 0.50 (55%) in r²SCAN+rVV10, 0.35 (39%) in optB88-vdW and 0.16 (18%) in RPBE. On average rev-vdW-DF2 put the 7 from the gas 0.56 eV (77%) too low, the 5 splittings on the surface 0.29 eV (31%) too low and the 3 recombinations 0.28 eV (22%) too high. In rev-vdW-DF2, 29 differences between them of over 0.2 eV (0.87 on average) were 58% off, and 86% had the right sign. So rev-vdW-DF2 missed our pass mark (0.2 eV and 25%, with differences under 50% off and 85% right in sign). RPBE met it. Trends between faces are barely tested. No measured case had a halogen, a precursor or a large ligand, or was on Mo or a silicide.", "A random 162 steps were searched again on PET-MAD alone, about three times as hard and from another seed. In rev-vdW-DF2 its top was over 0.1 eV lower (about 14% of a typical barrier) in 24, and that much higher in 11. Only 10 of the lower ones were converged saddles that lead to the products, and those were at most 0.5 eV lower.", "As a test of the program alone, VASP made r²SCAN+rVV10 single points on the same structures for 1099 steps of smaller fragments without spin. Its barriers differed from our DFT code's by a mean 0.004 eV (0.6% of their mean size), and by at most 0.03."], "outcome": "The top is a saddle that was converged on DFT's forces, with a negative curvature along its mode. DFT relaxations from its two sides gave the structures before and after it. Those could stop at 0.05 eV/Å, so either may be a shelf and no true minimum.", "top_above_the_reactants_eV": {"rev-vdW-DF2": 0.09, "r²SCAN+rVV10": 0.2, "optB88-vdW": 0.05, "RPBE": -0.03, "range": "0.23 eV, of values near zero (0.15 eV without RPBE)"}, "top_above_the_free_molecule_eV": {"rev-vdW-DF2": -0.21, "r²SCAN+rVV10": -0.39, "optB88-vdW": -0.2, "RPBE": 0.6, "range": "0.99 eV, 283% of their mean size (0.19 eV without RPBE)", "signs": "differ, but only by RPBE's"}, "reaction_energy_eV": {"rev-vdW-DF2": -0.86, "r²SCAN+rVV10": -0.84, "optB88-vdW": -0.95, "RPBE": -1.14, "range": "0.30 eV, 32% of their mean size (0.11 eV without RPBE)", "signs": "agree"}, "rates": {"about": "By transition-state theory, at kT/h over the highest in free energy of the top and the two sides, with no tunnelling, diffusion or count of equivalent paths. Where two fragments meet, a constant is per site, and is to be multiplied by both coverages. The adsorbate's atoms vibrate harmonically on a rigid slab, with imaginary modes and those under 50 cm⁻¹ raised to that, which understates the entropy of what is loosely bound.", "°C": [200, 300, 400], "forward": {"rev-vdW-DF2_zero_point_change_to_the_top_eV": -0.05, "rev-vdW-DF2_prefactor_over_the_top_at_300_°C_per_s": "3.2e+13", "log10_rate_constant_per_s": {"rev-vdW-DF2": [13.0, 13.1, 13.1], "r²SCAN+rVV10": [11.8, 12.2, 12.4], "optB88-vdW": [13.0, 13.1, 13.1], "RPBE": [13.0, 13.1, 13.1], "range": [1.2, 0.9, 0.7], "range_without_RPBE": [1.2, 0.9, 0.7]}}, "backward": {"rev-vdW-DF2_zero_point_change_to_the_top_eV": -0.03, "rev-vdW-DF2_prefactor_over_the_top_at_300_°C_per_s": "1.5e+12", "log10_rate_constant_per_s": {"rev-vdW-DF2": [2.3, 4.0, 5.2], "r²SCAN+rVV10": [1.4, 3.3, 4.6], "optB88-vdW": [1.4, 3.2, 4.5], "RPBE": [-0.6, 1.6, 3.1], "range": [2.9, 2.4, 2.1], "range_without_RPBE": [0.9, 0.8, 0.7]}}, "from_the_gas": {"about": "Of an ideal gas that is trapped at every collision, and then either leaves or takes this step, on 15 sites a nm².", "collisions_per_site_and_s_at_10_Pa": [12000.0, 11000.0, 10000.0], "log10_chance_per_collision": {"rev-vdW-DF2": [-0.7, -1.1, -1.3], "r²SCAN+rVV10": [0.0, -0.1, -0.2], "optB88-vdW": [-1.2, -1.6, -1.8], "RPBE": [-10.6, -9.3, -8.3], "range": [10.6, 9.2, 8.1], "range_without_RPBE": [1.2, 1.5, 1.6]}}}, "in_rev-vdW-DF2": {"apart": {"CO2*": "O to 1 Ir; C to 2 Ir; O to 2 Ir", "CO*": "C to 1 Ir", "O*": "O to 2 Ir"}, "along_the_path": {"before": {"eV_against_the_top_on_the_structures_mesh": -0.08, "parting_C2–O3_Å": 1.44, "bonded": "C to 1 Ir; O to 2 Ir"}, "top": {"eV_against_the_top_on_the_structures_mesh": 0.0, "parting_C2–O3_Å": 1.71, "bonded": "C to 1 Ir; O to 2 Ir"}, "after": {"eV_against_the_top_on_the_structures_mesh": -0.97, "parting_C2–O3_Å": 3.12, "bonded": "C to 1 Ir; O to 2 Ir"}}, "at_the_top": {"bonds_to_the_slab_Å": {"C2–Ir(s)": [2.04], "O3–Ir(s)": [2.03, 2.04]}, "own_bonds_Å": {"O1–C2": 1.18, "C2–O3": 1.71}, "bader_charge_e": -0.79, "bader_charges_e": {"O1": -1.07, "C2": 1.03, "O3": -0.76}, "work_function_eV": {"clean": 5.81, "with_it": 6.15}, "d_band_centre_of_the_bonded_atoms_when_clean_eV": -2.02, "largest_move_of_a_slab_atom_Å": 0.11, "wavenumbers_cm-1": "366i 70 184 289 309 379 400 613 1786", "structure_Å": "O1 0.00 0.00 2.82; C2 -0.19 0.34 1.70; O3 0.09 2.01 1.47; Ir(s) -1.22 -0.32 0.06; Ir(s) -1.32 2.43 0.07; Ir(s) 1.54 2.39 0.08"}}, "notes": ["In RPBE the reactant lies above the free molecule at this structure, so that method's rates here mean little.", "No barrier was sought between the gas and its adsorbed state.", "In RPBE the top lies below the reactants or the products, so the barrier is only the rise to the higher of those."], "run_times": ["a search for a fragment's poses with the learned potential PET-MAD (83 atoms): 459 s on 16 vCPUs (Intel Xeon).", "a search for a step's saddles with the learned potential PET-MAD (83 atoms): 910 s on 16 vCPUs (Intel Xeon).", "rev-vdW-DF2 search for a saddle and its ends in our DFT code, with the learned potential PET-MAD choosing the steps (83 atoms): 801 s on 16 vCPUs (Intel Xeon).", "rev-vdW-DF2 relaxation of a slab in our DFT code (80 atoms): 58 s on 16 vCPUs (Intel Xeon).", "rev-vdW-DF2 single point on a slab in our DFT code, with a search for lower electronic states, 3 runs (80 to 83 atoms): 42 to 427 s each on 16 vCPUs (AMD EPYC).", "r²SCAN+rVV10 single point on a slab in our DFT code, with a search for lower electronic states, 2 runs (80 to 83 atoms): 184 to 880 s each on 16 vCPUs (AMD EPYC, Intel Xeon).", "optB88-vdW single point on a slab in our DFT code, with a search for lower electronic states, 2 runs (80 to 83 atoms): 82 to 99 s each on 16 vCPUs (AMD EPYC, Intel Xeon).", "RPBE single point on a slab in our DFT code, with a search for lower electronic states, 2 runs (80 to 83 atoms): 54 to 84 s each on 16 vCPUs (AMD EPYC, Intel Xeon).", "searches for saddles and their ends with a learned potential, and not DFT (83 atoms): 11 s on one shared H100.", "rev-vdW-DF2 force constants of an adsorbate by finite differences in our DFT code (83 atoms): 661 s on 16 vCPUs (Intel Xeon)."]}